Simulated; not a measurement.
{"formula": "Pd5ZnSe", "space_group": "P4/mmm", "property": "vacancy", "of": {"defect": "Se vacancy", "charge": 0}, "method": {"name": "r²SCAN supercell, relaxed in a fixed cell", "program": "dft", "known_error": "In 25 pure metals the vacancy's energy was 0.3 eV from the measured one on average and up to 1.1 eV off; no alloy or metallic compound was checked, and of magnetic compounds only two oxides, whose O vacancies were 0.3 and 0.9 eV too high."}, "notes": ["It is in a supercell of 56 atoms that repeats every 10.6 Å.", "In the compound the chemical potential of Se is at most its element's, and wherever it is lower, the vacancy costs less by as much."], "values": {"formation_energy_with_its_atom_put_in_its_element_eV": 2.69, "the_same_with_no_atom_moved_eV": 2.98, "element_as": "trigonal Se (space group P3_121)", "change_of_net_moment_muB": 0.0}, "structure": {"cell": {"a": 3.955, "c": 6.997}, "sites": [["Pd", "1a", 0, 0, 0], ["Pd", "4i", 0, 0.5, 0.2708], ["Zn", "1c", 0.5, 0.5, 0], ["Se", "1b", 0, 0, 0.5]], "relaxed_in": "r²SCAN", "starting_structure": "a calculated one from the Materials Project"}, "ground_state": {"method": "r²SCAN", "program": "dft", "energy_above_hull_meV_per_atom": 0, "magnetic_order": "none"}, "notes_on_the_results": {"notes": ["Relaxing moves the nearest atoms: 8 Pd by 0.08 Å inwards.", "A learned potential (PET-OMat) gave DFT its first guess, and found no other low minimum by pushing the atoms around this vacancy."]}, "run_times": {"this_property": ["The learned potential PET-OMat, relaxations of a supercell with a vacancy (55 atoms, 1 defect position): 47 s on 16 vCPUs (AMD EPYC).", "r²SCAN relaxation in a fixed cell, 2 runs (16 k-points, 4 steps): 19 s (56 atoms) and 24 s (55 atoms) on 16 vCPUs (AMD EPYC).", "r²SCAN single point, 3 runs (55 atoms): from 29 s (16 k-points, spin-polarised) to 67 s (192 k-points) on 16 vCPUs (AMD EPYC), summing to 2.1 min.", "r²SCAN single point, 3 runs: from 8 s (7 atoms, 128 k-points) to 37 s (55 atoms, 16 k-points) on 4 vCPUs, summing to 67 s.", "Together these used 62 vCPU-minutes.", "Its runs, timed or not, include those on the perfect crystal, but not any shared ones behind its element's energy."]}}